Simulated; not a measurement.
{"formula": "CoIrPt2", "space_group": "R3m", "property": "altermagnetism and spin splitting", "method": {"name": "r²SCAN", "program": "dft", "known_error": "Its classing of a given order agreed with a second analysis for all 137 antiferromagnets in our tests, so it is as sure as the calculated order and structure."}, "notes": ["In the calculated order, spins are parallel out to 8.14 Å, and opposed in all of the Co–Co pairs at 8.99 Å and in half at 9.40 Å. The real crystal's pattern can be another.", "The values leave out spin–orbit coupling.", "The remaining notes are on the crystal's structure and ground state.", "r²SCAN puts the magnetic metals Cr, Fe and Co too low in energy beside many of their compounds, so one that has been made can seem unstable, most of all where that element is among its competing phases.", "r²SCAN can give a metal moments that are too large, or that the real one lacks, and can choose the wrong order."], "values": {"is_altermagnet": false, "largest_spin_moment_within_a_sphere_μB": 2.18}, "structure": {"cell": {"a": 2.714, "c": 26.566}, "sites": [["Co", "3a", 0, 0, 0], ["Ir", "3a", 0, 0, 0.2574], ["Pt", "3a", 0, 0, 0.5027], ["Pt", "3a", 0, 0, 0.7455]], "relaxed_in": "r²SCAN", "starting_structure": "a calculated one from the Alexandria database"}, "ground_state": {"method": "r²SCAN", "program": "dft", "energy_above_hull_meV_per_atom": 111, "magnetic_order": "antiferromagnetic"}, "notes_on_the_results": {"notes": ["It isn't an altermagnet, since a translation takes one spin's atoms to the other's, which makes the two spins' bands the same at every k-point. None of the orders that were searched is one."]}}